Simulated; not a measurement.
{"material": "amorphous SiO₂/largely crystalline HfO₂ with an oxide layer of 50% Dy and 50% Sm", "family": "dipole layers between amorphous silica and largely crystalline hafnia", "design": {"dopant": "Dy", "codopant": "Sm", "share": 50}, "added_cations_1e14_per_cm2": {"Dy": 3.63, "Sm": 3.63}, "method": "Learned potentials made this structure. NEP89 quenched the two films, and PET-MAD relaxed them, and then, with every mass set to 25 u, melted the middle of the stack at 5000 K, held it at 3200 K for 4.5 ps, cooled it to 1400 K in 9 ps and then to 100 K, and relaxed it. r²SCAN in our DFT code at 500 eV (PAW, Γ point, dipole correction) then relaxed it for up to 12 steps, towards 0.12 eV/Å. Atoms tagged 0 stayed where the potentials put them, and those tagged 2 moved as one body. The undoped stacks' and crystalline oxides' values were calculated beforehand in our DFT code, with the same PAW files. A threshold shift is the vacuum step of a blank, which is the same stack with a layer of HfO₂, less this stack's. The learned potential is poor for open 4f shells, so it melted Y in place of Dy, and only the DFT relaxation tells the two apart. There Dy is trivalent, with its 4f electrons held in the core, so their levels are left out of the gap. The learned potential is poor for open 4f shells, so it melted Y in place of Sm, and only the DFT relaxation tells the two apart. There Sm is trivalent, with its 4f electrons held in the core, so their levels are left out of the gap.", "check_against_measurements": "This method missed its check: for six elements, differences between mean shifts were 0.32 V off, where 0.25 was allowed and predicting no change gives 0.44. That supports a large change's direction, and not its size. The other quantities are unchecked. Measured with Dy alone, in other stacks: about −0.25 V from a 1 nm cap, of which an unknown share reached the interface (Van Elshocht et al., Journal of Vacuum Science and Technology B 27, 209, 2009). No measured shift was compared for Sm.", "limits": "There is no silicon channel, gate metal or fixed charge, and the layer was put at the interface by hand. The potentials have no explicit long-range electrostatics. PET-MAD's energies favour large dipoles more than r²SCAN's do, so it probably exaggerates differences between layers. The slab's free faces can set its gap. The melt's height is fixed by an assumed volume for each oxide, which the added thickness mostly repeats.", "note": "This is one small glass. Its step scatters from glass to glass by 0.6 to 1.2 V, depending on the layer, so only the mean of many is a prediction. A state's shares are as our DFT code divides it among the atoms, and another division would give other shares.", "caution": "Some of these results are doubtful; see the notes after them.", "zero_of_the_shifts": "The blank only adds HfO₂ to HfO₂, which should shift nothing, yet its vacuum step lies 0.26 ± 0.05 V from that of the stack with no layer, for an unknown cause. So the zero of these shifts is unsure by about that much, and those from the blank were mostly more negative than the measured ones.", "threshold_shift_of_all_cells_V": {"mean": -0.524, "standard_error": 0.077, "cells": 128, "mean_from_the_stack_with_no_layer": -0.259}, "r2SCAN": {"vacuum_step_hafnia_less_silica_eV": -0.518, "slab_gap_eV": 4.079, "highest_filled_state_shares": {"Si": 0.0, "O": 0.95, "Hf": 0.05, "Dy": 0.0, "Sm": 0.0}, "lowest_empty_state_shares": {"Si": 0.02, "O": 0.53, "Hf": 0.31, "Dy": 0.05, "Sm": 0.09}, "threshold_shift_V": -1.098, "largest_force_left_eV_per_angstrom": 0.314, "dopants": {"Dy": {"effective_coordination_number": 5.37, "oxygen_bond_angstrom": 2.284, "share_of_its_oxygens_on_Si": 0.23, "share_of_its_oxygens_on_Hf": 0.82}, "Sm": {"effective_coordination_number": 5.65, "oxygen_bond_angstrom": 2.338, "share_of_its_oxygens_on_Si": 0.42, "share_of_its_oxygens_on_Hf": 0.63}}, "Si_O_Si_bridges": 43, "oxygens_on_one_Si": 10, "O_O_bonds": 0}, "structure_from_the_learned_potentials": {"cell_angstrom": [10.5, 10.5, 29.0], "elements": "Si O Si O O O O O O Si O O O O Si Si O Si O Si O O O O Si O Si Si O O Si O O Si Si Si O O O Si O Si O O O Si Si Si Si O O O O O O O O O O O Si Si O O Si O O Si O O O O Hf O O O O O O O O O O O Hf Hf Hf O Hf O O O O O Hf Hf O O Hf O Hf O O O Hf O O O O Hf Hf O O Hf O O O O Hf Hf O O Hf Hf O O Hf O O Hf O O O Hf Hf O O O Hf O Hf O Hf O O Dy Sm O Dy O Sm Dy O O Dy Sm O O O Sm O O O O", "tags": "11101010110010101110000110000110000010011010110111100110111000100001110011112122211211121222111221212222121122212221211121121112211112211221222211111111111111111111", "positions_angstrom": [[2.91, 7.864, 15.106], [10.238, 0.965, 10.063], [0.508, 7.5, 13.333], [9.895, 1.526, 6.086], [5.956, 3.256, 12.258], [2.95, 8.216, 5.363], [1.536, 8.39, 14.267], [3.954, 6.67, 8.788], [9.411, 2.455, 12.2], [1.892, 2.195, 12.061], [7.539, 0.433, 5.317], [5.524, 9.154, 5.288], [1.179, 7.374, 11.85], [8.316, 4.594, 7.729], [6.92, 8.064, 9.975], [4.426, 3.384, 8.611], [1.459, 3.273, 13.234], [7.124, 5.033, 8.814], [1.773, 2.496, 10.464], [0.412, 2.685, 6.628], [1.203, 8.597, 7.275], [1.874, 0.763, 8.253], [1.94, 2.366, 6.212], [7.081, 6.708, 9.04], [6.621, 4.696, 11.817], [10.326, 4.081, 6.064], [7.068, 9.426, 5.759], [8.041, 10.284, 8.358], [0.317, 2.795, 8.257], [5.347, 8.473, 10.013], [8.294, 8.948, 12.486], [9.375, 7.399, 7.309], [2.1, 6.208, 6.858], [9.219, 7.242, 5.691], [4.06, 9.236, 6.018], [2.875, 1.327, 7.063], [0.98, 0.852, 12.314], [3.12, 4.274, 8.283], [8.546, 5.795, 5.366], [9.938, 1.049, 11.68], [4.249, 8.216, 14.237], [1.636, 7.568, 6.085], [5.543, 5.873, 11.957], [5.764, 4.244, 8.258], [7.337, 4.495, 10.335], [4.948, 2.187, 11.58], [8.265, 1.59, 6.194], [4.075, 8.241, 9.048], [1.424, 7.569, 10.267], [4.557, 2.801, 10.127], [7.644, 9.541, 9.724], [0.289, 7.352, 5.158], [3.415, 0.221, 6.019], [7.768, 5.109, 12.92], [2.694, 8.554, 9.901], [9.588, 9.929, 8.022], [5.908, 5.448, 15.399], [2.648, 8.67, 16.499], [8.919, 10.35, 12.017], [7.849, 1.303, 7.773], [10.303, 8.498, 8.072], [2.657, 5.803, 8.332], [1.596, 6.12, 9.526], [7.112, 9.356, 7.391], [8.732, 4.411, 6.185], [4.313, 8.902, 7.569], [8.168, 8.371, 5.157], [0.941, 1.707, 9.266], [5.762, 0.198, 15.455], [0.055, 8.172, 9.638], [4.19, 2.051, 7.709], [7.878, 3.098, 5.692], [6.073, 10.411, 19.266], [10.039, 3.838, 18.137], [5.858, 1.727, 18.304], [9.559, 8.235, 13.248], [0.78, 4.205, 23.842], [7.223, 9.86, 17.736], [4.282, 4.206, 23.842], [0.781, 9.455, 23.843], [9.533, 1.796, 21.833], [4.974, 8.564, 19.301], [8.002, 8.017, 19.541], [7.781, 9.454, 23.842], [6.42, 3.727, 19.027], [1.396, 10.269, 16.195], [7.65, 5.662, 16.485], [4.283, 9.454, 23.842], [6.234, 7.056, 19.709], [6.032, 9.772, 22.023], [6.03, 1.798, 21.833], [9.533, 9.771, 22.022], [7.938, 3.007, 19.946], [8.02, 1.55, 15.695], [9.492, 2.58, 16.612], [2.531, 8.304, 23.413], [4.278, 7.014, 23.78], [1.53, 3.035, 19.638], [9.532, 3.054, 23.415], [9.272, 4.406, 15.561], [4.282, 5.639, 22.312], [7.784, 4.205, 23.843], [7.784, 7.013, 23.783], [4.283, 1.764, 23.789], [9.574, 6.626, 19.584], [2.531, 4.523, 22.024], [4.185, 0.473, 20.167], [0.835, 5.652, 20.223], [9.533, 4.518, 22.02], [6.032, 3.054, 23.416], [9.533, 8.303, 23.414], [7.744, 0.212, 20.233], [0.782, 7.012, 23.786], [4.283, 0.392, 22.317], [2.526, 7.05, 21.829], [4.192, 5.993, 20.237], [0.783, 1.764, 23.788], [2.789, 0.568, 14.826], [2.434, 2.558, 14.954], [2.426, 1.264, 19.608], [2.534, 1.802, 21.834], [6.182, 5.773, 18.102], [9.842, 2.587, 19.727], [2.532, 3.056, 23.417], [2.154, 0.51, 17.836], [7.199, 3.61, 17.185], [2.67, 4.684, 19.602], [6.033, 4.522, 22.024], [6.033, 7.047, 21.831], [6.103, 1.912, 16.316], [9.338, 6.348, 17.611], [10.027, 9.656, 16.582], [2.459, 6.031, 18.148], [7.783, 0.389, 22.315], [0.781, 5.641, 22.313], [7.721, 5.587, 20.199], [7.662, 7.375, 15.532], [7.782, 1.763, 23.785], [0.783, 0.391, 22.316], [9.487, 1.366, 18.243], [7.784, 5.638, 22.313], [9.535, 7.047, 21.831], [6.032, 8.304, 23.412], [2.533, 9.775, 22.025], [2.819, 6.298, 15.417], [2.623, 7.807, 19.542], [6.182, 6.893, 13.766], [7.072, 9.144, 13.543], [9.344, 9.772, 18.901], [0.625, 1.777, 15.703], [7.895, 9.606, 15.715], [4.684, 10.342, 13.682], [7.638, 7.848, 11.446], [4.249, 3.777, 18.736], [4.15, 4.958, 16.616], [9.666, 4.233, 13.358], [3.484, 2.079, 12.478], [5.445, 0.7, 11.831], [2.064, 3.96, 16.28], [0.709, 5.636, 16.421], [0.306, 6.074, 14.056], [0.662, 0.561, 20.198], [0.41, 8.167, 19.326], [4.434, 2.873, 15.597]]}, "structure_after_r2SCAN": {"cell_angstrom": [10.5, 10.5, 29.0], "elements": "Si O Si O O O O O O Si O O O O Si Si O Si O Si O O O O Si O Si Si O O Si O O Si Si Si O O O Si O Si O O O Si Si Si Si O O O O O O O O O O O Si Si O O Si O O Si O O O O Hf O O O O O O O O O O O Hf Hf Hf O Hf O O O O O Hf Hf O O Hf O Hf O O O Hf O O O O Hf Hf O O Hf O O O O Hf Hf O O Hf Hf O O Hf O O Hf O O O Hf Hf O O O Hf O Hf O Hf O O Dy Sm O Dy O Sm Dy O O Dy Sm O O O Sm O O O O", "tags": "11101010110010101110000110000110000010011010110111100110111000100001110011112122211211121222111221212222121122212221211121121112211112211221222211111111111111111111", "positions_angstrom": [[3.075, 7.674, 15.0], [10.279, 0.902, 10.009], [0.605, 7.483, 13.33], [9.895, 1.526, 6.086], [6.062, 3.088, 12.173], [2.95, 8.216, 5.363], [1.661, 8.317, 14.295], [3.954, 6.67, 8.788], [9.458, 2.298, 12.149], [1.961, 2.113, 12.0], [7.539, 0.433, 5.317], [5.524, 9.154, 5.288], [1.246, 7.424, 11.838], [8.316, 4.594, 7.729], [6.958, 8.015, 9.923], [4.426, 3.384, 8.611], [1.548, 3.16, 13.18], [7.131, 5.005, 8.791], [1.793, 2.477, 10.428], [0.412, 2.685, 6.628], [1.203, 8.597, 7.275], [1.874, 0.763, 8.253], [1.94, 2.366, 6.212], [7.071, 6.665, 8.984], [6.656, 4.542, 11.701], [10.326, 4.081, 6.064], [7.068, 9.426, 5.759], [8.041, 10.284, 8.358], [0.317, 2.795, 8.257], [5.386, 8.427, 10.006], [8.383, 8.817, 12.379], [9.375, 7.399, 7.309], [2.1, 6.208, 6.858], [9.219, 7.242, 5.691], [4.06, 9.236, 6.018], [2.875, 1.327, 7.063], [1.079, 0.745, 12.227], [3.12, 4.274, 8.283], [8.546, 5.795, 5.366], [10.026, 0.924, 11.625], [4.337, 8.117, 14.098], [1.636, 7.568, 6.085], [5.537, 5.676, 11.755], [5.764, 4.244, 8.258], [7.428, 4.386, 10.254], [4.998, 2.081, 11.498], [8.265, 1.59, 6.194], [4.102, 8.234, 9.047], [1.456, 7.592, 10.253], [4.561, 2.792, 10.109], [7.643, 9.522, 9.712], [0.289, 7.352, 5.158], [3.415, 0.221, 6.019], [7.772, 5.015, 12.796], [2.727, 8.574, 9.896], [9.588, 9.929, 8.022], [6.052, 5.211, 15.27], [2.88, 8.394, 16.463], [9.046, 10.195, 11.924], [7.849, 1.303, 7.773], [10.303, 8.498, 8.072], [2.657, 5.803, 8.332], [1.603, 6.131, 9.529], [7.112, 9.356, 7.391], [8.732, 4.411, 6.185], [4.313, 8.902, 7.569], [8.168, 8.371, 5.157], [0.949, 1.697, 9.246], [5.964, 0.011, 15.341], [0.074, 8.175, 9.634], [4.19, 2.051, 7.709], [7.878, 3.098, 5.692], [6.343, 10.284, 19.118], [10.387, 3.692, 17.799], [6.077, 1.6, 18.181], [9.627, 8.181, 13.263], [1.047, 4.145, 23.613], [7.502, 9.864, 17.558], [4.548, 4.146, 23.613], [1.048, 9.395, 23.613], [9.8, 1.736, 21.604], [5.258, 8.457, 18.945], [8.201, 7.977, 19.321], [8.048, 9.394, 23.612], [6.628, 3.536, 18.894], [1.623, 10.118, 16.068], [7.817, 5.442, 16.332], [4.549, 9.394, 23.613], [6.438, 6.908, 19.499], [6.299, 9.711, 21.793], [6.297, 1.738, 21.604], [9.799, 9.711, 21.792], [8.26, 3.005, 19.713], [8.244, 1.402, 15.445], [9.724, 2.394, 16.384], [2.797, 8.244, 23.184], [4.545, 6.954, 23.551], [1.782, 3.016, 19.438], [9.799, 2.994, 23.186], [9.412, 4.231, 15.359], [4.549, 5.579, 22.083], [8.05, 4.145, 23.614], [8.051, 6.952, 23.554], [4.55, 1.704, 23.56], [9.776, 6.598, 19.394], [2.798, 4.463, 21.795], [4.45, 0.375, 19.959], [0.974, 5.509, 19.976], [9.799, 4.458, 21.791], [6.299, 2.994, 23.186], [9.799, 8.243, 23.184], [8.022, 0.176, 20.03], [1.048, 6.952, 23.557], [4.55, 0.332, 22.088], [2.793, 6.99, 21.599], [4.563, 5.84, 20.007], [1.049, 1.704, 23.559], [3.049, 0.367, 14.722], [2.708, 2.369, 14.781], [2.742, 1.279, 19.409], [2.8, 1.742, 21.605], [6.372, 5.542, 17.934], [10.16, 2.52, 19.501], [2.798, 2.996, 23.188], [2.423, 0.077, 17.819], [7.423, 3.411, 17.037], [2.889, 4.72, 19.495], [6.3, 4.462, 21.795], [6.299, 6.987, 21.601], [6.367, 1.718, 16.183], [9.438, 6.163, 17.46], [10.279, 9.523, 16.435], [2.744, 5.956, 17.926], [8.05, 0.329, 22.086], [1.048, 5.581, 22.083], [7.974, 5.555, 19.998], [7.809, 7.145, 15.346], [8.049, 1.702, 23.555], [1.05, 0.331, 22.086], [9.69, 1.291, 18.042], [8.051, 5.578, 22.084], [9.802, 6.987, 21.601], [6.298, 8.244, 23.183], [2.8, 9.715, 21.796], [3.065, 6.101, 15.209], [2.9, 8.027, 18.721], [6.21, 6.703, 13.647], [7.107, 9.033, 13.349], [9.595, 9.719, 18.735], [0.923, 1.555, 15.604], [8.135, 9.406, 15.526], [4.902, 10.178, 13.567], [7.789, 7.708, 11.317], [4.344, 3.561, 18.609], [4.341, 4.713, 16.507], [9.786, 4.228, 13.136], [3.557, 2.013, 12.422], [5.453, 0.578, 11.64], [2.338, 3.743, 16.098], [0.874, 5.438, 16.34], [0.455, 6.043, 13.992], [0.926, 0.589, 19.969], [0.654, 8.079, 18.973], [4.685, 2.647, 15.45]]}, "notes_on_the_results": {"known_limit": "Where our DFT code holds a lanthanide's 4f shell in the core, it uses pslibrary's PAW files with an added f projector. That projector was set by agreement with VASP, so a repeat in VASP isn't wholly independent. "}, "run_times": ["melt and quench of 2 cells with the learned potential PET-MAD, 64 runs (164 atoms): 3,714 to 6,602 s each on 4 vCPUs (AMD EPYC).", "r²SCAN relaxation in our DFT code, 128 runs (164 atoms): 125 to 1,239 s each on 16 vCPUs (AMD EPYC, Intel Xeon).", "HSE06 single point in our DFT code, 4 runs (164 atoms): 522 to 854 s each on 16 vCPUs (AMD EPYC, Intel Xeon)."]}